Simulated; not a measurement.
{"formula": "ErSi2", "space_group": "P6/mmm", "property": "relaxed structure and ground state", "method": {"name": "optB88-vdW", "program": "VASP 6.6.1", "in_general": "The crystal is relaxed with density functional theory in VASP, a plane-wave PAW code, using optB88-vdW, a nonlocal van der Waals functional, with spin. DFT starts from a learned potential's guess (PET-MAD or PET-OMat) where that lies near the starting structure, and from the starting structure too where the guess goes far. A few collinear magnetic orders are tried wherever a moment survives, and the relaxation keeps the starting symmetry unless such an order lowers it. All this is at 0 K, for perfectly ordered crystals, without zero-point energy, spin–orbit coupling or a Hubbard U. VASP gives the energies, forces and stresses, and our own optimiser moves the atoms and the cell, with the stress corrected for the finite cutoff.", "caveats": ["Holding 4f in the core can leave false steps in formation energy against La and Lu, which keep it in the valence. We haven't measured them in optB88-vdW. A frozen 4f shell overstates the lanthanides' contraction. In our r²SCAN tests against measured cells, insulators' volumes were typically 2% too large with Pr or Nd and 1 to 2% too small with Dy to Tm, against 0.5% too large with Y, La or Lu.", "The real crystal lacks some of its Si. This is the ideal structure, with none missing.", "Our PAW files hold the 4f electrons of Er in the core, as those of a trivalent ion, so its 4f moments and levels are left out unless a method treats that shell by name."]}, "notes": ["Er is calculated as trivalent, with its 4f electrons held in the core, so their moment and levels are left out.", "Holding 4f in the core can leave false steps in formation energy against La and Lu, which keep it in the valence. We haven't measured them in optB88-vdW. A frozen 4f shell overstates the lanthanides' contraction. In our r²SCAN tests against measured cells, insulators' volumes were typically 2% too large with Pr or Nd and 1 to 2% too small with Dy to Tm, against 0.5% too large with Y, La or Lu."], "values": {"volume_Å3_per_atom": 18.83, "density_g_per_cm3": 6.57, "formation_energy_eV_per_atom": -0.427, "band_gap_eV": 0.0, "magnetic_order_without_4f_moments": "none"}, "structure": {"cell": {"a": 4.102, "c": 3.876}, "sites": [["Er", "1a", 0, 0, 0], ["Si", "2d", "1/3", "2/3", 0.5]], "relaxed_in": "optB88-vdW", "starting_structure": "a calculated one from the Materials Project", "before_relaxation": {"space_group": "P6/mmm", "cell": {"a": 4.07, "c": 3.862}, "sites": [["Er", "1a", 0, 0, 0], ["Si", "2d", "1/3", "2/3", 0.5]]}}, "notes_on_the_results": {"notes": ["Relaxed ErSi₂: space group P6/mmm, 3 atoms in the primitive cell, 18.83 Å³ per atom, 6.57 g/cm³", "Neighbours: Er has 12 Si at 3.06 Å. Si has 3 Si at 2.37 Å and 6 Er at 3.06 Å. The shortest Er–Er distance is 3.88 Å.", "Formation energy: −0.427 eV per atom, from hcp Er (space group P6_3/mmc) and Si (space group Fd-3m).", "Magnetism: no moments. No lower state came from starting with parallel spins. Er's 4f moment is left out, since its 4f electrons are held in the core.", "Band gap (optB88-vdW): none, so it is a metal. The density of states at the Fermi level, averaged over about 0.1 eV, is 0.66 per eV per atom."]}, "run_times": {"this_calculation": ["The learned potential PET-OMat, first guess at the structure, which DFT may not use (3 atoms): 8 s on 4 vCPUs (AMD EPYC).", "VASP, optB88-vdW single point, 3 runs (3 atoms, light settings): from 10 s (8×8×8 k-mesh) to 20 s (5×5×5 k-mesh, spin-polarised) on 16 vCPUs (AMD EPYC), summing to 45 s.", "The learned potential PET-OMat, finite-difference Hessian to precondition DFT's relaxation, 2 runs (3 atoms): 10 to 12 s each on 4 vCPUs (AMD EPYC).", "VASP, optB88-vdW relaxation, 2 runs (3 atoms): 58 s (392 k-points, 5 steps) and 70 s (2,366 k-points, 4 steps) on 16 vCPUs (AMD EPYC).", "VASP, optB88-vdW single point with band energies (3 atoms, 10×10×10 k-mesh, bands at 188 k-points): 31 s on 16 vCPUs (AMD EPYC).", "Together these used 56 vCPU-minutes."]}}